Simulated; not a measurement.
{"formula": "Ca3Mg7Ag2", "space_group": "R-3m", "property": "plasma frequency and Fermi velocity", "method": {"name": "r²SCAN", "program": "The DFT code and BoltzTraP2 26.3.1", "known_error": "In our tests on 28 metals, its plasma frequencies missed the measured ones by 13% in the median and were mostly too high, most of all in the magnets Fe and FeSn, at 1.7 and 2.6 times the measured."}, "notes": ["BoltzTraP2 interpolated the bands from 4336 irreducible k-points. The sums over the Fermi surface are at 300 K, without spin–orbit coupling. The plasma frequency is Drude's, unscreened. All electrons are taken to have one mean free path λ, which isn't calculated. Correlations that make electrons heavier are left out."], "values": {"plasma_frequency_eV": 4.71, "rms_fermi_velocity_1e5_m_per_s": 6.31, "resistivity_times_mean_free_path_1e-16_ohm_m2": 15.5, "lowest_plasma_frequency_eV": 4.48, "highest_plasma_frequency_eV": 5.14, "resistivity_times_mean_free_path_along_best_axis_1e-16_ohm_m2": 13.2, "resistivity_times_mean_free_path_along_worst_axis_1e-16_ohm_m2": 17.0}, "structure": {"cell": {"a": 6.103, "c": 28.634}, "sites": [["Ca", "3a", 0, 0, 0], ["Ca", "6c", 0, 0, 0.1441], ["Mg", "3b", 0, 0, 0.5], ["Mg", "18h", 0.166, 0.834, 0.2563], ["Ag", "6c", 0, 0, 0.3334]], "relaxed_in": "r²SCAN", "starting_structure": "a calculated one from the Alexandria database"}, "ground_state": {"method": "r²SCAN", "program": "dft", "energy_above_hull_meV_per_atom": 34, "magnetic_order": "none"}, "notes_on_the_results": {"notes": ["The plasma frequency is 4.48 eV in the ab plane and 5.14 along c, with a root mean square of 4.71. On their own k-mesh, these sums have 0.55 states per eV and atom at the Fermi level.", "The resistivity times λ is 17.0 × 10⁻¹⁶ Ω m² in the ab plane and 13.2 along c, with a harmonic mean of 15.5."]}, "run_times": {"this_property": ["r²SCAN single point with band energies, 13 runs (12 atoms, 196 k-points): from 10 s (bands at 35 k-points) to 53 s (bands at 1,445 k-points) on 16 vCPUs (AMD EPYC), summing to 5.7 min.", "BoltzTraP2, band interpolation and Boltzmann transport, 5 runs (12 atoms, 9 bands): from 6 s (35 irreducible k-points) to 27 s (1,513 irreducible k-points) on 4 vCPUs, summing to 60 s.", "BoltzTraP2, band interpolation and Boltzmann transport (12 atoms, 9 bands, 4,336 irreducible k-points): 1.7 min on 32 vCPUs (AMD EPYC).", "Together these used 2.5 vCPU-hours."]}}